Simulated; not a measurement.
{"formula": "LiSCN", "space_group": "Pnma", "property": "refractive index and optical absorption", "method": {"name": "r²SCAN by independent particles, moved to HSE06's gap, without excitons, local fields, phonons or spin–orbit coupling", "program": "dft", "known_error": "In our tests on 54 crystals with direct gaps over 1.2 eV, it missed the refractive index measured below the gap by 3% on average, while Abbe numbers were about a quarter too high, and absorption near the edge was often only half the measured."}, "notes": ["Local fields would lower the index and the absorption most for light polarised perpendicular to its layers. In our tests on four layered semiconductors, that index less the one within the layers was 0.2 to 0.6 too high, so a large birefringence may be half the real one, and a small one many times too small or of the wrong sign.", "Coordinates of k are in the reciprocal axes of the conventional cell.", "The remaining notes are on the crystal's structure and ground state.", "The gap in r²SCAN is typically 20 to 30% too narrow, by our tests."], "structure": {"cell": {"a": 12.436, "b": 3.668, "c": 5.292}, "sites": [["Li", "4c", 0.0929, 0.25, 0.0463], ["C", "4c", 0.3892, 0.25, 0.114], ["N", "4c", 0.4412, 0.25, 0.3008], ["S", "4c", 0.3154, 0.25, 0.862]], "relaxed_in": "r²SCAN", "starting_structure": "a calculated one from the Materials Project"}, "values": {"refractive_index_at_long_wavelengths": 1.93, "electronic_permittivity": 3.74, "refractive_index_at_589_nm": 1.99, "refractive_index_at_589_nm_by_polarisation": {"along a": 1.96, "along b": 1.68, "along c": 2.28}, "birefringence_at_long_wavelengths": 0.546, "birefringence_at_589_nm": 0.607, "abbe_number": 24, "onset_of_direct_absorption_at_1_per_μm_eV": 5.32, "onset_above_band_gap_eV": 0.63, "onset_of_direct_absorption_at_10_per_μm_eV": 5.57, "direct_absorption_at_589_nm_per_μm": 0, "efficiency_of_an_ideal_solar_cell_0.5_μm_thick_by_direct_absorption_percent": 0.0}, "ground_state": {"method": "r²SCAN", "program": "dft", "energy_above_hull_meV_per_atom": 122, "magnetic_order": "none"}, "notes_on_the_results": {"notes": ["Every transition is moved up by 0.77 eV, which makes the least direct gap 4.99 eV, as in HSE06. The band gap in HSE06 is 4.68 eV, and without phonons nothing is absorbed between the two.", "The transition across r²SCAN's least direct gap, at a point near k = (0.05, 0, 0.44), is forbidden or nearly so: its Kane energy 2|p|²/m is under 0.01 eV. The first transition at that point whose mean Kane energy is 1 eV or more lies 0.72 eV higher.", "Direct absorption that is under 1 per μm, but can still matter in a thick piece, begins at the least direct gap of 4.99 eV.", "The polarisations' onsets lie close together: their spread, from where one reaches 1 per μm to where all do, is 0.04 eV.", "Up to 12 eV, the mean ε₂, smoothed, has a peak of 9.8 at 6.2 eV.", "The onsets share the error of HSE06's gap. In our tests on crystals other than halides to which it gave 4 to 6 eV, HSE06 missed 14 measured band gaps by 0.4 eV on average, nearly always too narrow, and 28 edges of absorption by as much, either way."]}, "run_times": {"this_property": ["HSE06 single point with band energies (16 atoms, 30 k-points, bands at 11 k-points): 12 s on 16 vCPUs (AMD EPYC).", "r²SCAN single point with independent-particle optics, 2 runs (16 atoms, 72 k-points): 15 s (1 k-point for the optics, 29 empty bands) and 95 s (51 empty bands) on 4 vCPUs (AMD EPYC).", "Together these used 11 vCPU-minutes."]}}